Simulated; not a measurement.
{"formula": "ScInO3", "space_group": "R-3", "property": "lattice thermal conductivity", "of": {"temperature_K": 600}, "method": {"name": "the phonons' Boltzmann equation with three-phonon, four-phonon and isotope scattering, and wave-like tunnelling between branches, on forces from r²SCAN", "program": "The DFT code, phono3py 4.13 and FourPhonon 1.3, with our own scripts for the force constants", "known_error": "In our test of r²SCAN near 300 K on 44 crystals that are bonded in three dimensions, it lay typically 13% above single crystals' measured values and 50% above polycrystals', and one in ten was off by a factor of 2."}, "notes": ["The crystal is taken as perfectly ordered, and any mixing of its elements on one kind of site, as in a solid solution, would usually lower the conductivity, and greatly if their masses differ widely.", "The conductivity is a mean over directions, for the perfect lattice as it is at 0 K, whether or not that survives to this temperature.", "The force constants were fitted to the forces in 142 randomly displaced supercells, with Born charges found by perturbation theory with r²SCAN.", "The strongest bonds set the cubic forces' share, which says little of a loosely held atom.", "The carriers' medians are weighted by the heat that each mode carries, and that of the free path needn't be the product of the other two. These medians follow whichever modes still carry the heat, so more scattering can raise them.", "Branches are counted from the lowest at each wavevector.", "The phonons' mesh has 1,089 wavevectors, and a listed mode's share of the heat is that of all its equivalent wavevectors together. The modes nearest Γ also stand for the longer waves that the mesh misses, so their shares, and those of the lowest frequencies, depend on the mesh.", "Tunnelling between branches is in the conductivity, and is left out of the shares of the heat and of the medians.", "The grains' walls are taken to scatter every phonon. The values by axis within one grain have the bulk crystal's tunnelling.", "Wavevectors q are in the reciprocal axes of the conventional cell.", "The remaining notes are on the crystal's structure and ground state.", "The gap in r²SCAN is typically 20 to 30% too narrow, by our tests."], "structure": {"cell": {"a": 5.418, "c": 14.408}, "sites": [["Sc", "6c", 0, 0, 0.1455], ["In", "6c", 0, 0, 0.3579], ["O", "18f", 0.0082, 0.3029, 0.7519]], "relaxed_in": "r²SCAN", "starting_structure": "a calculated one from the Open Quantum Materials Database"}, "values": {"conductivity_W_per_m_K": 5.4, "conductivity_by_axis_W_per_m_K": {"a": 5.5, "b": 5.5, "c": 5.1}, "isotopically_pure_conductivity_W_per_m_K": 5.4, "conductivity_in_100_nm_grains_W_per_m_K": 3.7, "conductivity_by_axis_within_one_100_nm_grain_W_per_m_K": {"a": 3.8, "b": 3.8, "c": 3.4}, "frequency_below_which_heat_is_carried_in_100_nm_grains_cm-1": {"50%": 84, "90%": 263}, "percent_of_heat_by_the_lowest_three_branches_in_100_nm_grains": 74, "lattice_thermal_diffusivity_mm2_per_s": 1.7, "isochoric_heat_capacity_MJ_per_m3_K": 3.17, "heat_carriers": {"median_free_path_nm": 38, "median_speed_km_per_s": 3.5, "median_lifetime_ps": 8.7, "percent_of_heat_capacity_that_carries_half_the_heat": 0.44}, "frequency_below_which_heat_is_carried_cm-1": {"50%": 67, "90%": 197}, "percent_of_heat_by_frequency_cm-1": {"0 to 50": 36, "50 to 100": 39, "100 to 150": 9, "150 to 200": 6, "200 to 250": 3, "250 to 300": 2, "300 to 350": 2, "over 350": 3}, "percent_of_heat_by_branch": {"1": 21, "2": 36, "3": 26, "4": 2, "5": 2, "6": 2, "7 to 30": 11}, "modes_that_carry_the_most_heat": [{"branch": 3, "at": "q = (1/11, 0, 0)", "equivalent_wavevectors": 6, "frequency_cm-1": 48, "speed_km_per_s": 7.3, "lifetime_ps": 25, "percent_of_heat": 8.3}, {"branch": 2, "at": "q = (1/11, 0, 0)", "equivalent_wavevectors": 6, "frequency_cm-1": 24, "speed_km_per_s": 3.7, "lifetime_ps": 62, "percent_of_heat": 5.3}, {"branch": 2, "at": "q = (1/11, 0, 1/3)", "equivalent_wavevectors": 6, "frequency_cm-1": 37, "speed_km_per_s": 3.6, "lifetime_ps": 57, "percent_of_heat": 4.9}, {"branch": 3, "at": "q = (0, 0, 1/3)", "equivalent_wavevectors": 2, "frequency_cm-1": 51, "speed_km_per_s": 6.4, "lifetime_ps": 31, "percent_of_heat": 3.7}, {"branch": 1, "at": "q = (0, 1/11, 1/3)", "equivalent_wavevectors": 6, "frequency_cm-1": 37, "speed_km_per_s": 3.6, "lifetime_ps": 39, "percent_of_heat": 3.2}, {"branch": 3, "at": "q = (1/11, 0, 1/3)", "equivalent_wavevectors": 6, "frequency_cm-1": 70, "speed_km_per_s": 6.6, "lifetime_ps": 9.8, "percent_of_heat": 2.7}, {"branch": 1, "at": "q = (1/11, 0, 0)", "equivalent_wavevectors": 6, "frequency_cm-1": 24, "speed_km_per_s": 3.7, "lifetime_ps": 30, "percent_of_heat": 2.6}, {"branch": 2, "at": "q = (0, 1/11, 1/3)", "equivalent_wavevectors": 6, "frequency_cm-1": 39, "speed_km_per_s": 3.8, "lifetime_ps": 26, "percent_of_heat": 2.4}], "heat_capacity_weighted_anharmonic_linewidth_percent_of_frequency": 3.9, "cubic_forces_at_classical_thermal_displacements_percent_of_harmonic": 22, "four_phonon_percent_of_heat_carrying_phonons_scattering": 7, "tunnelling_percent_of_conductivity": 10}, "ground_state": {"method": "r²SCAN", "program": "dft", "energy_above_hull_meV_per_atom": 37, "magnetic_order": "none"}, "notes_on_the_results": {"notes": ["The conductivity would be 6% higher without four-phonon scattering, and unchanged in the relaxation-time approximation.", "Our own correction for the longest sound waves, which phono3py's mesh samples poorly, gives 14% of the conductivity.", "Tunnelling isn't calculated again for the mean values without four-phonon scattering, with one isotope of each element and in grains, but is held at 0.55 W/(m K).", "By the fitted force constants, the lowest optical mode at Γ is 143 cm⁻¹, moving the atoms mostly along c, with 93% of its kinetic energy on In; and the lowest mode of the waves that double the cell, at q = (0, 1/2, 1), is 101 cm⁻¹, with 81% of its kinetic energy on In and 13% on O.", "A separate calculation of its harmonic spectrum, by frozen waves, found no imaginary mode at its own wavevectors."]}, "run_times": {"this_property": ["Drawing of randomly displaced supercells: 2 s on 4 vCPUs (AMD EPYC).", "r²SCAN single point, 116 runs: from 11 s (30 atoms, 9 k-points) to 25 s (50 atoms, 2×2×2 k-mesh) on 4 vCPUs (AMD EPYC), summing to 32 min.", "r²SCAN single point, 30 runs (50 atoms): from 7 s to 12 s (both of those: 9 k-points) on 16 vCPUs (AMD EPYC), summing to 4.8 min.", "r²SCAN DFPT permittivity and Born charges with their ground state (10 atoms, 98 k-points, further k-points of its own for the field's response): 8 s on 16 vCPUs (AMD EPYC).", "phono3py and FourPhonon, phonon Boltzmann transport with three-phonon scattering and randomly sampled four-phonon processes, after a fit of force constants to given forces (10 atoms, 1,089 three-phonon q-points): 4.3 min on 16 vCPUs (AMD EPYC).", "Together these used 4.6 vCPU-hours."]}}